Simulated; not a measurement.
{"title": "A matched pair for the selective deposition of Ru: Ru(acac)₂(CO)₂, with aniline as the inhibitor, on TiN(100) and on SiO₂", "precursor": "Ru(acac)₂(CO)₂ [bis(acetylacetonato)dicarbonylruthenium]", "inhibitor": "aniline", "co-reactant": "H₂ [hydrogen]", "series": ["Selective deposition: each precursor, after aniline, on two surfaces. The first is bare TiN(100), and the second is amorphous SiO₂ with 4.1 OH per nm²", "Selective deposition: Ru(acac)₂(CO)₂ [bis(acetylacetonato)dicarbonylruthenium], after each inhibitor, on two surfaces. The first is bare TiN(100), and the second is amorphous SiO₂ with 4.1 OH per nm²"], "method": "Plane-wave PAW DFT, on periodic slabs. Learned potentials quenched any glass and proposed the poses and paths, and r²SCAN+rVV10 refined the lowest, so it gives the structures, bond lengths and charges. The other functionals' energies are single points on those structures, with hybrids only where the slab has a gap. A lower pose or path may exist, and only a few sorts of first reaction were searched. On a layer those were up to three sorts at what is left of the surface, and one attack on the inhibitor.", "known_errors": "Such calculations failed our test of whether they predict a measured selectivity. A kinetic rule, which we fixed beforehand, turned their energies into a call of growth on one surface, on the other, or with no selectivity. It was right for 22 of 50 published cases (44%), where always saying “no selectivity” is right for 25. Of the 25 selective cases it got 6 and had 3 backwards, and it called 9 of the other 25 selective. Where all the functionals agreed it was right for 19 of 38. On 24 further cases it got 11, as does that same guess. This tests the slabs, the energies and that rule together, and says nothing of any one energy's accuracy. The simpler comparisons of rates that are given here weren't tested themselves, and neither they nor the methods' agreement should be read as a forecast of whether or where a film grows. Each surface is one small, ideal patch, which is taken to stay as it is. A rate is that of the most reactive site that was found, however scarce, so a face with few such sites can seem as reactive as one with many. Steps, grain boundaries, dirt, later reactions, the precursor's decomposition in the gas and the growth of nuclei are left out, so a ratio of first steps' rates isn't a film's selectivity. This method's transition states missed our check against measurements: r²SCAN+rVV10 put 18 of 19, mostly of small molecules on silicon and metals, lower against the gas than experiments do, and was off by 0.38 eV on average (76% of their mean size, or 3.7 decades in a rate at 250 °C), and rev-vdW-DF2 by 0.30 eV (59%). A second check judged r²SCAN+rVV10's mean errors by pass marks that we fixed beforehand. Its measurements are mostly of small molecules, and its desorptions mostly of weakly bound ones, near 200 K. The 55 free-energy barriers to desorption from metals were 22% off, mostly too high, which passes, but is no better than guessing one value for all (rev-vdW-DF2 was 30% off, mostly too low, and misses). Without Au and Ag r²SCAN+rVV10's error is 32%, which would miss. The 31 on bare oxides and graphite were 18% off, which passes (rev-vdW-DF2 was 29% off, and misses). The 20 prefactors of desorption were 1.5 decades off, mostly too high, which only just passes, but is no better than guessing one value for all. The 16 free-energy barriers to a first reaction on metals were 26% off, mostly too low, which misses (rev-vdW-DF2 was 26% off, mostly too low, and misses). The 14 free-energy barriers to a layer's decomposition on metals were 51% off, mostly too high, which misses, and is no better than guessing one value for all (rev-vdW-DF2 was 50% off, and misses). The worst was four times too high, in a perfect layer that left its fragments no free site, and 3 more layers gave no value. The 10 chances that a precursor reacts at a collision were 4.2 decades off, too high in 8, which misses, and is no better than guessing one value for all (rev-vdW-DF2 was 4.0 decades off, too high in 8, and misses). About half of those references are our estimates from the dose that saturates a face, whereas the calculation is for its best site. The 12 chances that H₂ or CH₄ reacts at a collision with a metal were 1.6 decades off, too high in 12, which passes (rev-vdW-DF2 was 1.0 decades off, too high in 10, and passes). The 43 full layers' densities were 27% off, which misses. On metals the outcome was right for 42 of 43 molecules that react on heating, and 18 of 27 that leave whole, which misses. Another 5 of its slowest cases hadn't ended. No rate was checked for a precursor of Mo, Ru or Hf, on a native oxide, or for any precursor on a layer. The SiO₂ slab isn't in its lowest form. The values here count from the slab as it was prepared, unless they say otherwise.", "definitions": "Energies are electronic ones, in eV, with no zero-point term. A binding energy, a top and a reaction energy count from the surface and the molecule apart, and are negative where they lie lower. A reaction's top is its highest saddle, or what stands in for one, and its products may lie higher still. Its barrier is that top above the whole molecule's bound state, as it's given. No barrier was searched between that state and the gas or a path's start, so the desorption barrier is taken as the binding's size. A reaction's values are those of the site where its path was followed, and its product may lie lower at another. A table of the fastest reaction's rates takes each method's own fastest at each temperature. But on a layer each reaction's way in from the gas was followed too, and gives the top where it's the harder step. A layer's loss counts from the intact layer, with any co-reactant apart. It's that of one of the better-held molecules, so a weaker one may go sooner, and the last ones later. A method that has no value for it is given r²SCAN+rVV10's in the fates. Those and the uptakes are a freshly dosed layer's, before any co-reactant. A star marks what is bound to the surface, and ·H a molecule or ligand that has taken up a hydrogen.", "rates": {"about": "Rates are by transition-state theory, from each named method's energies on r²SCAN+rVV10's structures, with a value for each temperature. The spread is the range of the methods' logarithms. rev-vdW-DF2 and optB88-vdW are close kin, so their agreement shows little. Gases are ideal, with their translation, rigid rotation, symmetry number and spin. Calculated vibrations are r²SCAN+rVV10's harmonic ones, of the whole molecule and of the surface's light atoms that it engages. A small imaginary one counts as real, and any under 50 cm⁻¹ is raised to that. Estimated vibrations come from a rule of ours, which turns a gas's rigid motions into soft vibrations and is fitted to calculated ones, so their prefactors are only typical ones. On 919 calculated states, most of them outside that fit, it misses the free energy's thermal part by 12% on average (about 13-fold in a rate at 280 °C), and by far more with bulky ligands, so it's shifted to match a like calculated state where there is one. For a bulky precursor that is bonded or reacting on an insulator's layer, that shift instead comes from fits of ours to how tightly its structure is held, made on about 4,000 calculated states. With each face left out in turn, they miss those states' thermal part by 5% on average (about threefold in a rate at 250 °C). They're less sure in the most crowded states, and at a top that is no saddle. On a conductor's layer the same fits are used, and are less sure, since they were made on insulators. They're corrected there by half of their mean miss on the clean face, for that precursor or else for others. Every site is taken to cover 0.2 nm², to match the calculated one, to ignore its neighbours and to trap each molecule that strikes it while it's empty. Desorption follows from that by detailed balance. “At once” marks a constant over kT/h, about 10¹³ s⁻¹, where this theory fails and no spread is given. A reaction's rate is how fast an unreacted site is converted for good, if that were its only reaction. A product can fall back until its by-product leaves, or until a further step uses it up, which is assumed to take a second. Only the time that a site spends unreacted is counted, so a rate can exceed that step's. A layer's group that leaves as a molecule counts as lost only once it's in the gas. An H atom that splits off an arriving molecule on a metal is assumed not to return. The rate includes the wait for a molecule, so it can't exceed the collisions, and methods that all reach that limit may still differ on the barrier. Tunnelling, other conformers and a weakly bound molecule's free gliding are left out, so the spread isn't the whole error. These are single steps on an ideal face, and not rates of growth.", "celsius": [150, 250, 350], "pressures_Pa": {"precursor": 10, "inhibitor": 100, "co-reactant": 100}}, "surfaces": {"TiN(100)": {"is": "bare TiN(100)", "work_function_eV": {"r²SCAN+rVV10": 2.78}}, "SiO₂": {"is": "amorphous SiO₂ with 4.1 OH per nm²", "note": "This is one patch of 1.5 nm² of one glass, whose sites differ from each other and from other patches'. It has strained small rings, and hollows about 5 Å deep.", "slab's_band_edges_from_the_vacuum_eV": {"r²SCAN+rVV10": {"highest_filled": -8.15, "lowest_empty": -1.93}, "HSE06-D3(BJ)": {"highest_filled": -9.09, "lowest_empty": -1.75}}}}, "precursor_on_the_clean_surfaces": {"SiO₂": {"doubts": ["Some of these results are doubtful; see the notes after them."], "whole_molecule": {"held_by": "2 hydrogen bonds between its O and the face's H", "shortest_distances_Å": {"its O to the face's H": 1.76}, "bader_charge_of_the_bound_molecule_e": 0.08, "binding_energy_eV": {"r²SCAN+rVV10": -1.33, "rev-vdW-DF2": -1.21, "optB88-vdW": -1.55, "HSE06-D3(BJ)": -1.38, "ωB97M-V": -1.39, "spread": "0.34 eV (26%)"}, "vibrations": "calculated", "desorption": {"log10_prefactor_per_second_at_250_C": 20.5, "log10_rate_constant_per_second": {"r²SCAN+rVV10": [5.7, 8.6, 10.5], "rev-vdW-DF2": [7.1, 9.7, 11.4], "optB88-vdW": [6.4, 8.7], "HSE06-D3(BJ)": [8.1, 10.0], "ωB97M-V": [5.0, 8.0, 10.0]}}}, "fastest_reaction_by_r²SCAN+rVV10_at_250_C": {"equation": "O–H* + Ru(acac)₂(CO)₂ → O–Ru(acac)(CO)₂* + Hacac", "doubts": ["Its top is the highest structure on the lowest way through all that DFT's search calculated, and may be no true saddle.", "Its rate, and any one energy for its whole equation, let the by-product leave as the product takes its settled form, which has more bonds to the face. No barrier to that was searched for, so the rate is an upper limit.", "Some of these results are doubtful; see the notes after them."], "sort": "exchange of its acac with the face's O–H", "lengths_at_its_top_Å": {"O–H, parting": 1.04, "H–O, forming": 1.41, "Ru–O, forming": 2.68}, "reaction_energy_with_the_by_product_in_the_gas_eV": {"r²SCAN+rVV10": 0.19, "rev-vdW-DF2": 0.26, "optB88-vdW": 0.15, "HSE06-D3(BJ)": 0.15, "ωB97M-V": 0.14, "spread": "0.12 eV (63%)"}, "vibrations": "calculated", "log10_prefactor_per_second_at_250_C": 12.5, "notes_on_the_results": {"doubts": ["An approximate top stands in for its transition state, so its rate is rough.", "On its path the molecule comes near its periodic image, so the values include that contact."]}}, "other_reactions": [{"equation": "Ru(acac)₂(CO)₂ → Ru(acac)₂(CO)* + CO", "r²SCAN+rVV10": {"reaction_energy_with_the_by_product_in_the_gas_eV": 0.46}}], "notes_on_the_results": {"doubts": ["D3's coefficients for Ru switch near these structures, by a step of about 0.09 eV for each such atom, so HSE06-D3(BJ)'s values are less sure."]}}}, "inhibitor_on_the_clean_surfaces": {"TiN(100)": {"whole_molecule": {"held_by": "1 bond between its N and the face's Ti", "shortest_distances_Å": {"its N to the face's Ti": 2.37}, "bader_charge_of_the_bound_molecule_e": -0.05, "binding_energy_eV": {"r²SCAN+rVV10": -1.35, "rev-vdW-DF2": -1.16, "optB88-vdW": -1.31, "spread": "0.19 eV (14%)"}, "vibrations": "calculated", "desorption": {"log10_prefactor_per_second_at_250_C": 17.6, "log10_rate_constant_per_second": {"r²SCAN+rVV10": [2.8, 5.7, 7.6], "rev-vdW-DF2": [5.0, 7.5, 9.1], "optB88-vdW": [3.2, 6.0, 7.9], "spread": [2.2, 1.8, 1.5]}}}, "fastest_reaction_by_r²SCAN+rVV10_at_250_C": {"equation": "aniline → NHPh* + H*, by N–H scission, with the H going to the face's N", "doubts": ["Some of these results are doubtful; see the notes after them."], "sort": "scission of its N–H bond at the face's N", "lengths_at_its_top_Å": {"N–H, parting": 1.37, "H–N, forming": 1.25}, "bader_charge_of_the_gas's_atoms_at_its_end_e": -0.31, "reaction_energy_eV": {"r²SCAN+rVV10": -0.71, "rev-vdW-DF2": -0.42, "optB88-vdW": -0.57, "spread": "0.29 eV (41%)"}, "vibrations": "calculated and estimated", "log10_prefactor_per_second_at_250_C": 12.7, "notes_on_the_results": {"doubts": ["By r²SCAN+rVV10 at 250 °C its H could return within a second, so its rate holds only if that H is carried off."]}}, "other_reactions": [{"equation": "aniline → C₆H₆N* + H*, by C–H scission, on the face's metal atoms", "doubts": ["Some of these results are doubtful; see the notes after them."], "r²SCAN+rVV10": {"reaction_energy_eV": -0.55}, "notes_on_the_results": {"doubts": ["Its reaction energy is that of a lower form of the product, to which no way was calculated."]}}, {"equation": "aniline → C₆H₆N* + H*, by C–H scission, with the H going to the face's N", "r²SCAN+rVV10": {"reaction_energy_eV": -0.03}, "notes_on_the_results": {"doubts": ["At 250 °C its product mostly falls back."]}}]}, "SiO₂": {"whole_molecule": {"held_by": "1 hydrogen bond between its N and the face's H", "shortest_distances_Å": {"its N to the face's H": 1.73}, "bader_charge_of_the_bound_molecule_e": 0.11, "binding_energy_eV": {"r²SCAN+rVV10": -1.13, "rev-vdW-DF2": -1.03, "optB88-vdW": -1.3, "HSE06-D3(BJ)": -1.16, "ωB97M-V": -1.17, "spread": "0.27 eV (24%)"}, "vibrations": "calculated", "desorption": {"log10_prefactor_per_second_at_250_C": 17.4, "log10_rate_constant_per_second": {"r²SCAN+rVV10": [7.5, 9.0], "rev-vdW-DF2": [6.3, 8.5, 9.9], "optB88-vdW": [5.8, 7.7], "HSE06-D3(BJ)": [7.2, 8.8], "ωB97M-V": [7.1, 8.7]}}}, "fastest_reaction_by_r²SCAN+rVV10_at_250_C": {"equation": "OH* + aniline → NHPh* + H₂O", "doubts": ["Some of these results are doubtful; see the notes after them."], "sort": "condensation of its N–H with the face's O–H group", "lengths_at_its_top_Å": {"N–H, parting": 1.34, "O–H, parting": 1.34, "Si–N, forming": 1.85, "H–O, forming": 1.18}, "desorption_barrier_of_the_by_product_eV": {"r²SCAN+rVV10": 0.5, "rev-vdW-DF2": 0.38, "optB88-vdW": 0.46, "HSE06-D3(BJ)": 0.39, "ωB97M-V": 0.47, "spread": "0.12 eV (24%)"}, "vibrations": "calculated", "log10_prefactor_per_second_at_250_C": 11.8, "notes_on_the_results": {"doubts": ["An approximate top stands in for its transition state, so its rate is rough.", "Its top is a saddle that a separate search of ours found, and wasn't converged again here."]}}, "other_reactions": [{"equation": "aniline → NHPh* + H*, by N–H scission, opening one of the face's Si–O bonds", "r²SCAN+rVV10": {"reaction_energy_eV": -0.46}, "notes_on_the_results": {"doubts": ["At 250 °C its product mostly falls back."]}}]}}, "inhibitor_layers": {"TiN(100)": {"form": "a layer of C₆H₆N from aniline, held by N–Ti bonds (aniline → C₆H₆N* + ½ H₂)", "doubts": ["Some of these results are doubtful; see the notes after them."], "molecules_in_the_cell": 8, "height_Å": 6.5, "bonds_to_the_face": {"N–Ti": {"for_each_molecule": 1.0, "mean_Å": 1.97}}, "share_of_the_face_hidden_from_above": 0.92, "widest_opening_from_above_Å": 0.9, "widest_opening_with_one_missing_Å": 2.0, "energy_of_adding_the_first_eV": {"r²SCAN+rVV10": -1.27, "rev-vdW-DF2": -0.99, "optB88-vdW": -1.19, "spread": "0.28 eV (22%)"}, "loss_by_H₂": {"equation": "C₆H₆N* + H₂ → aniline + H*", "note": "In r²SCAN+rVV10 its top is crossed far faster than this, and the rate is set by the escape of what leaves.", "reaction_energy_with_the_by_product_adsorbed_eV": {"r²SCAN+rVV10": -0.02, "rev-vdW-DF2": 0.06, "optB88-vdW": 0.09, "spread": "0.11 eV"}, "reaction_energy_with_the_by_product_in_the_gas_eV": {"r²SCAN+rVV10": 1.66, "rev-vdW-DF2": 1.6, "optB88-vdW": 1.86, "spread": "0.26 eV (16%)"}, "vibrations": "calculated", "log10_rate_per_molecule_per_second": {"r²SCAN+rVV10": [-11.3, -7.4, -4.8], "rev-vdW-DF2": [-10.7, -6.9], "optB88-vdW": [-13.8, -9.4, -6.5]}}, "notes_on_the_results": {"doubts": ["The program warned of the cell with 4 molecules (density in vacuum).", "The program warned of the cell with 5 molecules (density in vacuum).", "The program warned of the cell with 6 molecules (density in vacuum).", "The program warned of the cell with 7 molecules (density in vacuum).", "The program warned of the cell with 8 molecules (density in vacuum).", "The program warned of the cell with 9 molecules (density in vacuum).", "The program warned of the layer with a hole (density in vacuum)."]}}, "SiO₂": {"form": "a layer of C₆H₆N from aniline, held by N–Si bonds, in place of some of the face's OH (aniline + OH* → C₆H₆N* + H₂O)", "molecules_in_the_cell": 5, "molecules_per_nm2": 3.4, "bonds_to_the_face": {"N–Si": {"mean_Å": 1.7}}, "hydrogen_bonds": {"the face's O–H to its N": {"for_each_molecule": 0.2, "mean_Å": 1.78}, "its N–H to the face's O": {"for_each_molecule": 0.2, "mean_Å": 2.17}}, "share_of_the_face_hidden_from_above": 0.81, "widest_opening_from_above_Å": 3.2, "widest_opening_with_one_missing_Å": 4.3, "energy_of_adding_the_first_eV": {"r²SCAN+rVV10": 0.11, "rev-vdW-DF2": 0.12, "optB88-vdW": -0.07, "HSE06-D3(BJ)": -0.05, "ωB97M-V": 0.0, "spread": "0.19 eV (173%)"}, "notes_on_the_results": {"doubts": ["By r²SCAN+rVV10 this form wouldn't be taken up in 100 s at 100 Pa and then stay for a second, between 100 and 300 °C, so the layer may not form.", "At 200 °C, with the inhibitor at 100 Pa and what it gives off at 0.1 Pa, this layer's free energy is about 0.4 eV a cell above that of a layer of 1 molecule, by r²SCAN+rVV10 and a lone molecule's thermal terms. So it would fill only with more of the inhibitor, or less of that gas."]}}}, "precursor_on_a_full_layer": {"TiN(100)": {"cell": "1.78 nm², with 264 atoms in the slab and its layer, 2×2 k-points and a cutoff of 540 eV", "not_searched": ["The clean face's reaction Ru(acac)₂(CO)₂ → Ru(acac)(CO)₂* + acac* wasn't searched here."], "whole_molecule": {"held_by": "no bond or hydrogen bond, going by distances", "shortest_distances_Å": {"its O to an inhibitor's H": 2.49}, "height_of_its_Ru_above_the_undisturbed_layer's_highest_heavy_atom_Å": 4.2, "bader_charge_of_the_bound_molecule_e": -0.02, "binding_energy_eV": {"r²SCAN+rVV10": -0.63, "rev-vdW-DF2": -0.53, "optB88-vdW": -0.8, "spread": "0.27 eV (43%)"}, "vibrations": "estimated", "desorption": {"log10_rate_constant_per_second": {"r²SCAN+rVV10": [12.5, "at once", "at once"], "rev-vdW-DF2": ["at once", "at once", "at once"], "optB88-vdW": [10.5, 12.1, 13.1]}}}}, "SiO₂": "It wasn't calculated, since this layer isn't shown to stay at any of these temperatures, by any of the methods."}, "precursor_on_a_layer_with_one_molecule_missing": {"TiN(100)": {"cell": "1.78 nm², with 251 atoms in the slab and its layer, 2×2 k-points and a cutoff of 540 eV", "not_searched": ["The clean face's reaction Ru(acac)₂(CO)₂ → Ru(acac)(CO)₂* + acac* wasn't searched here."], "whole_molecule": {"held_by": "no bond or hydrogen bond, going by distances", "shortest_distances_Å": {"its O to an inhibitor's H": 2.28}, "height_of_its_Ru_above_the_undisturbed_layer's_highest_heavy_atom_Å": 1.8, "bader_charge_of_the_bound_molecule_e": -0.05, "binding_energy_eV": {"r²SCAN+rVV10": -0.86, "rev-vdW-DF2": -0.64, "optB88-vdW": -1.05, "spread": "0.41 eV (48%)"}, "vibrations": "estimated", "desorption": {"log10_prefactor_per_second_at_250_C": 18.7, "log10_rate_constant_per_second": {"r²SCAN+rVV10": [9.8, 11.5, 12.7], "rev-vdW-DF2": [12.5, "at once", "at once"], "optB88-vdW": [7.5, 9.7, 11.1], "spread": [5.0, null, null]}}}, "fastest_reaction_by_r²SCAN+rVV10_at_250_C": {"equation": "[C₆H₆N]* + Ru(acac)₂(CO)₂ → [C₆H₆N]Ru(acac)₂(CO)* + CO, where the inhibitor's group is in square brackets", "sort": "an attack at a lone pair of the inhibitor's N", "lengths_at_its_top_Å": {"Ru–C, parting": 2.67, "Ru–N, forming": 2.9}, "reaction_energy_with_the_by_product_in_the_gas_eV": {"r²SCAN+rVV10": 1.37, "rev-vdW-DF2": 1.73, "optB88-vdW": 1.2, "spread": "0.53 eV (39%)"}, "desorption_barrier_of_the_by_product_eV": {"r²SCAN+rVV10": 0.12, "rev-vdW-DF2": 0.02, "optB88-vdW": 0.12, "spread": "0.10 eV (83%)"}, "vibrations": "estimated", "log10_prefactor_per_second_at_250_C": 9.7}, "other_reactions": [{"equation": "Ru(acac)₂(CO)₂ → C₁₂H₁₃O₆Ru* + H*, by C–H scission, with the H going to the face's N", "doubts": ["Some of these results are doubtful; see the notes after them."], "r²SCAN+rVV10": {"reaction_energy_eV": 0.99}, "notes_on_the_results": {"doubts": ["At 250 °C its product mostly falls back.", "Its saddle wasn't followed down to the reactants and the products."]}}]}, "SiO₂": "It wasn't calculated, since this layer isn't shown to stay at any of these temperatures, by any of the methods."}, "comparison": {"about": "These are calculated steps on ideal slabs, and no forecast of whether or where a film grows, even where the methods agree. A rule that we built on such steps called 22 of 50 published cases of selective deposition rightly (44%), where always saying “no selectivity” gets 25. What follows comes from the same states as the rates above. The precursor's uptake is how often an empty site gains it for at least a second. Where the bound molecule stays that long, every collision is assumed to count, less any that a calculated saddle before that state turns back. Otherwise it's the collisions times the chance of its likeliest reaction that leaves its central atom there. It has a range where a product can fall back or carry that atom off, or where the whole molecule, if it ignored its neighbours, would fill most sites but leaves within a second, as the further step that uses that state up takes a second or no time. Where r²SCAN+rVV10 has a by-product leave within that second, its calculated exit is the further step, and gives no range. By our own criterion the inhibitor stays where a lone molecule takes the layer's form within 100 s at 100 Pa, and then can't return to the gas within a second. A form that loses an H to a metal, or an acidic one to a bare metallic nitride's N or a metal's adsorbed O (whose hop to the metal is assumed), stays instead unless it's over 0.2 eV uphill in free energy, with that H adsorbed or gone as H₂ at 0.1 Pa, and always where we lack the H's energy. The layer is then taken to be complete, unless heat removes one of its molecules, or takes one over the top of a scission on a metal (other than a β hydrogen's), within a second, which may only thin it, and the precursor then has no rate. Nor has it where a form that wouldn't last crosses such a top, or loses one of two fragments other than H, sooner than it returns to the gas. Otherwise, where no form stays the surface is taken to be clean, though a few molecules may still break there, and where only another form does, whose layer wasn't calculated, the precursor has no rate. A layer is full by our own cut-off on what a further molecule gains, and a missing molecule's site is as it was before the inhibitor came. Further bonds, cross-links and reactions of a molecule's leftover ligands are left out, and only a few sorts of loss were searched. A form that has given off a by-product is assumed not to return, though on a hydroxylated oxide it might, by taking a neighbouring OH's proton.", "the_inhibitor's_fate": {"TiN(100)": {"note": "These leave out its decomposition, which has no calculated rate.", "r²SCAN+rVV10": ["stays unless it decomposes", "stays unless it decomposes", "stays unless it decomposes"], "rev-vdW-DF2": ["stays unless it decomposes", "stays unless it decomposes", "stays unless it decomposes"], "optB88-vdW": ["stays unless it decomposes", "stays unless it decomposes", "stays unless it decomposes"]}, "SiO₂": {"r²SCAN+rVV10": ["reacts too slowly to stay", "reacts too slowly to stay", "reacts too slowly to stay"], "rev-vdW-DF2": ["reacts too slowly to stay", "reacts too slowly to stay", "reacts too slowly to stay"], "optB88-vdW": ["reacts too slowly to stay", "reacts too slowly to stay", "reacts too slowly to stay"], "HSE06-D3(BJ)": ["reacts too slowly to stay", "reacts too slowly to stay", "reacts too slowly to stay"], "ωB97M-V": ["reacts too slowly to stay", "reacts too slowly to stay", "reacts too slowly to stay"]}}, "log10_of_the_precursor's_uptake_on_TiN(100)_over_that_on_SiO₂": {"without the inhibitor": {"r²SCAN+rVV10": [5.9, 6.3, 6.6], "rev-vdW-DF2": [6.8, 7.0, 7.2], "optB88-vdW": ["0.0 to 3.0", 3.4, 4.1], "spread": [6.8]}}, "at_250_C": {"the inhibitor": "By r²SCAN+rVV10, on TiN(100) the inhibitor stays unless it decomposes, and on SiO₂ it reacts too slowly to stay. On TiN(100) the layer's form lasts only if the H that it loses is carried off. On TiN(100) no rate is given for the layer's loss by heat. On SiO₂ the inhibitor would react in about 10^4.9 s, so a longer dose or a slightly lower barrier would leave some of it. On SiO₂ the inhibitor's own barrier is rough, as its top is no saddle.", "without the inhibitor": "By r²SCAN+rVV10, on TiN(100) the precursor binds by 3.7 eV and stays, and is assumed to be taken up at every collision, which is an upper limit, as any barrier on its way in is left out. On TiN(100) its bound state already has a bond far longer than in the gas, and so is partly reacted. On SiO₂ the precursor is taken up by reacting (O–H* + Ru(acac)₂(CO)₂ → O–Ru(acac)(CO)₂* + Hacac), at very roughly 10^-2 s⁻¹. On SiO₂ the top is approximate, so the rate is rough. On SiO₂ part of that reaction's way has no calculated top, so the rate may be too high. Its calculated uptake is at least tenfold faster on TiN(100) by all 3 methods. It's over 1 s⁻¹ on both by optB88-vdW."}}, "run_times": {"about": "Measured hours of all the calculations that this pair draws on, most of which other records share. A card is a GPU.", "programs": ["dft", "dft", "PET-MAD-S 1.6.0", "dft-python", "simple-dftd3 1.7"], "r²SCAN+rVV10": {"core_hours": 3771.32, "card_hours": 0.21}, "rev-vdW-DF2": {"core_hours": 254.51}, "optB88-vdW": {"core_hours": 288.69}, "HSE06-D3(BJ)": {"core_hours": 29.21, "card_hours": 0.09}, "ωB97M-V": {"core_hours": 252.36, "card_hours": 0.17}, "searches, and other runs": {"core_hours": 1078.27, "card_hours": 0.3}}}